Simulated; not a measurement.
{"formula": "Ti4Zn2O", "space_group": "Fd-3m", "property": "optical response and colour of a metal", "method": {"name": "r²SCAN", "program": "dft", "known_error": "In our tests on 21 metals, its reflectance near 633 nm missed the measured one by 4 percentage points in the median, but by 19 to 28 in copper, TiN and AuAl₂, and in an earlier test by 38 in VN."}, "notes": ["The spectrum is that of independent particles, without local fields or spin–orbit coupling. The free electrons' damping isn't calculated, but taken as 0.1 eV. The transitions between bands are smeared by 0.1 eV, and their lifetimes, which would smooth peaks and dips, are left out.", "A reflectance is a flat surface's at normal incidence, and the colour is that of its mirror reflection in daylight. They and ε are means over polarisations. The film is free-standing and has that mean ε, and the sunlight is AM1.5G. The sphere is far smaller than the wavelength, and a value for a range is a mean over photon energy. The dip is the lowest clear local minimum from 390 to 750 nm, and its place is only rough.", "The lowest plasmon is taken as the first energy at which ε₁ rises through zero with an ε₂ under 2, or under 5 if that zero is sharp. The strongest peak of energy loss can lie far higher. Over 8 eV ε₁ often grazes zero, so the plasmon can be many eV wide, and another zero could have counted. Its energy hasn't been tested against measurement."], "values": {"unscreened_plasma_energy_of_free_electrons_eV": 1.38, "lowest_plasmon_eV": 15.63, "interband_onset_eV": null, "reflectance_percent": {"450 nm": 55, "550 nm": 54, "633 nm": 52, "650 nm": 52}, "permittivity_at_633_nm": {"ε1": 4.4, "ε2": 21}, "dip_in_reflectance": {"wavelength_nm": 610, "reflectance_percent": 52}, "interband_ε2": {"0.5 eV": 50, "0.75 eV": 37, "1 eV": 35, "1.25 eV": 33, "1.5 eV": 28, "2 eV": 21, "3 eV": 15, "5 eV": 8.1}, "colour_CIELAB": {"L*": 78, "a*": -1, "b*": -1, "C*": 2}, "sunlight_absorbed_by_an_opaque_piece_percent": 44, "daylight_through_a_10_nm_film_percent": 20, "absorption_of_a_small_sphere_in_water_um2_per_um3": {"400 to 700 nm": 13, "700 to 1350 nm": 4.7}, "mean_interband_ε2_from_800_to_2500_nm": 35}, "structure": {"origin_choice": 2, "cell": {"a": 11.547}, "sites": [["Ti", "16c", 0, 0, 0], ["Ti", "48f", 0.4414, 0.125, 0.125], ["Zn", "32e", 0.214, 0.214, 0.214], ["O", "16d", 0.5, 0.5, 0.5]], "relaxed_in": "r²SCAN", "starting_structure": "a calculated one from the Alexandria database"}, "ground_state": {"method": "r²SCAN", "program": "dft", "energy_above_hull_meV_per_atom": 37, "magnetic_order": "none"}, "notes_on_the_results": {"notes": ["The mean ε₁ first rises through zero at 0.50 eV, but with an ε₂ of 51 that is too damped to count as a plasmon. The lowest zero that is sharp, or has little loss, is the plasmon at 15.63 eV.", "The mean ε₂ of the transitions between bands is already over 1 at 0.3 eV, the lowest energy that is looked at, so no onset is given. A clear window, in which it stays under 1 just above the plasmon, is looked for only where the plasmon lies under 5 eV.", "The absorption of a small sphere of it in water has no strong, clear peak between 0.5 and 5 eV, but rises to 63 μm² per μm³ by 5 eV. The sphere's plasmon needs ε₁ near −3.5 and a small ε₂."]}, "run_times": {"this_property": ["r²SCAN single point with independent-particle optics (28 atoms, 6×6×6 k-mesh, 356 bands, k·p interpolation between the k-points): 2.8 min on 4 vCPUs (AMD EPYC)."]}}